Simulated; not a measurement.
{"formula": "Rb4KCe3Se8", "space_group": "R-3m", "property": "Bader charges", "method": {"name": "r²SCAN+rVV10, with Bader's analysis of the density", "program": "our DFT code", "known_error": "In our tests on over 100 crystals, our DFT code's and VASP's mean charges of an element differed by 0.01 e in the median, and by about 0.3 e at most, in perchlorates, where our DFT code's match a calculation with all the electrons."}, "notes": ["A Bader charge is not an oxidation state: in a salt it's usually smaller, and in an alloy it also counts how the atoms share the space.", "Our own script averages the atoms' charges, and gives any maximum of the density on a bond between two like atoms of a non-metal or metalloid to those atoms.", "Electrons between the atoms, as in an electride, count as an atom's unless the density has a maximum there.", "The remaining notes are on the crystal's structure and ground state.", "r²SCAN leaves the 4f electron of trivalent Ce at the Fermi level, which can make an insulator a metal. A partly filled 4f shell has several states in r²SCAN, and a calculation can end in one that is up to 0.1 eV per atom above the lowest.", "r²SCAN+rVV10 can give a metal moments that are too large, or that the real one lacks, and can choose the wrong order."], "caution": "The crystal's structure or ground state is in some doubt; see the notes after the results.", "structure": {"cell": {"a": 8.784, "c": 23.435}, "sites": [["Rb", "3a", 0, 0, 0], ["Rb", "9e", 0.5, 0, 0], ["K", "3b", 0, 0, 0.5], ["Ce", "9d", 0.5, 0, 0.5], ["Se", "6c", 0, 0, 0.2334], ["Se", "18h", 0.1531, 0.8469, 0.1004]], "relaxed_in": "r²SCAN+rVV10", "starting_structure": "a calculated one from the Alexandria database"}, "values": {"mean_charges_e": {"Rb": 0.79, "K": 0.77, "Ce": 1.87, "Se": -1.19}, "mean_basin_volumes_Å3": {"Rb": 29.3, "K": 19.4, "Ce": 20.6, "Se": 40.4}}, "ground_state": {"method": "r²SCAN+rVV10", "program": "our DFT code", "energy_above_hull_meV_per_atom": 19, "magnetic_order": "ferromagnetic", "kind_of_order_is_decided_in_this_method": false}, "notes_on_the_results": {"notes": ["The remaining notes are on the crystal's structure and ground state.", "The magnetic order is undecided, since the lowest states are too close to rank with confidence.", "The ground state's Fermi level lies less than 0.1 eV above a gap of about 0.6 eV, with 1 electron between them for every 16 atoms, and less than 0.1 eV below a gap of about 0.4 eV, with 2 holes between them for every 16 atoms."]}, "run_times": {"this_property": ["Our DFT code, r²SCAN+rVV10 single point with Bader charges (16 atoms, 8×8×8 k-mesh, spin-polarised): 3.6 min on 16 vCPUs (Intel Xeon)."]}}